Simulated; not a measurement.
{"formula": "Ru4Ir5", "space_group": "I4/mmm", "property": "Mössbauer parameters", "of": {"nucleus": "193Ir"}, "method": {"name": "r²SCAN", "program": "dft", "known_error": "These runs use's own PAW data, which differ from the ground state's."}, "notes": ["Spin–orbit coupling is left out, which can move the gradients at and beside Ir. In our tests it moved some heavy elements' by next to nothing, and Bi's in Bi₂Se₃ by over half."], "structure": {"cell": {"a": 8.096, "c": 3.813}, "sites": [["Ru", "8i", 0.3372, 0, 0], ["Ir", "2a", 0, 0, 0], ["Ir", "8h", 0.332, 0.332, 0]], "relaxed_in": "r²SCAN", "starting_structure": "a calculated one from the Alexandria database"}, "values": {"sites": {"Ir1": {"isomer_shift_mm_per_s": 0.41, "quadrupole_splitting_mm_per_s": -0.43, "Vzz_1e21_V_per_m2": -2.78, "asymmetry": 0, "Vzz_axis": "along c"}, "Ir2": {"isomer_shift_mm_per_s": 0.59, "quadrupole_splitting_mm_per_s": 0.5, "Vzz_1e21_V_per_m2": 3.02, "asymmetry": 0.63, "Vzz_axis": "at right angles to c"}}, "mean_isomer_shift_mm_per_s": 0.56}, "ground_state": {"method": "r²SCAN", "program": "dft", "energy_above_hull_meV_per_atom": 27, "magnetic_order": "none"}, "notes_on_the_results": {"notes": ["The parameters are for atoms at rest. Velocities are for the γ ray of 73 keV. The splitting has the sign of eQVzz, for the ground level's tabulated quadrupole moment Q of +751 mb (Stone, IAEA, INDC(NDS)-0833, 2021). A site's number counts its element's sites in the structure's order.", "By Löwdin's projections in the DFT code, Ir1's d orbitals hold 7.86 electrons, and dxy + dx²−y² − (dxz + dyz)/2 − dz² is +0.01, with z along the axis of Vzz; Ir2's d orbitals hold 7.83 electrons, and dxy + dx²−y² − (dxz + dyz)/2 − dz² is 0.00, with z along the axis of Vzz. These counts move charge from anions to cations, so they compare only between sites with like neighbours, and to about 0.03 electron. A positive imbalance makes Vzz more positive, but uneven p orbitals, which aren't counted, often outweigh it.", "The isomer shift is against Ir metal, from the density at the nucleus by a straight line that is fitted to the measured shifts of 7 sites. So few sites make the known error itself unsure, and five of them are complex ions, which we calculated in salts of our own choice."]}, "run_times": {"this_property": ["r²SCAN single point with electric field gradients (9 atoms, 3,000 k-points): 32 s on 4 vCPUs (AMD EPYC).", "r²SCAN single point with electric field gradients on a coarser k-mesh as a check (9 atoms, 1,536 k-points): 60 s on 4 vCPUs (Intel Xeon).", "r²SCAN single point (9 atoms, 648 k-points): 35 s on 4 vCPUs (Intel Xeon).", "Together these used 8.5 vCPU-minutes."]}}